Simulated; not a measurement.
{"formula": "V4ReRu", "space_group": "P4/mmm", "property": "Mössbauer parameters", "of": {"nucleus": "99Ru"}, "method": {"name": "r²SCAN", "program": "dft", "known_error": "In our tests its isomer shifts missed 11 measured ones by 0.06 mm/s on average, of a range of 1.9."}, "notes": ["The parameters are for atoms at rest. Velocities are for the γ ray of 89.4 keV. The coupling is eQVzz, for the excited level's tabulated quadrupole moment Q of +231 mb (Stone, IAEA, INDC(NDS)-0833, 2021).", "The isomer shift is against Ru metal, from the density at the nucleus by a straight line that is fitted to the measured shifts of 11 sites. Four of those are complex ions, which we calculated in salts of our own choice. We haven't compared this nucleus's calculated couplings with measured ones.", "Spin–orbit coupling is left out, which can move the gradients at and beside Re. In our tests it moved some heavy elements' by next to nothing, and Bi's in Bi₂Se₃ by over half."], "structure": {"cell": {"a": 2.982, "c": 9.026}, "sites": [["V", "2g", 0, 0, 0.3326], ["V", "2h", 0.5, 0.5, 0.1677], ["Re", "1a", 0, 0, 0], ["Ru", "1d", 0.5, 0.5, 0.5]], "relaxed_in": "r²SCAN", "starting_structure": "a calculated one from the Open Quantum Materials Database"}, "values": {"sites": {"Ru": {"isomer_shift_mm_per_s": 0.13, "quadrupole_coupling_mm_per_s": -0.26, "Vzz_1e21_V_per_m2": -3.38, "asymmetry": 0, "Vzz_axis": "along c"}}}, "ground_state": {"method": "r²SCAN", "program": "dft", "energy_above_hull_meV_per_atom": 0, "magnetic_order": "none"}, "notes_on_the_results": {"notes": ["By Löwdin's projections, Ru's d orbitals hold 7.35 electrons, and dxy + dx²−y² − (dxz + dyz)/2 − dz² is +0.01, with z along the axis of Vzz. These counts move charge from anions to cations, so they compare only between sites with like neighbours, and to about 0.03 electron. A positive imbalance makes Vzz more positive, but uneven p orbitals, which aren't counted, often outweigh it."]}, "run_times": {"this_property": ["r²SCAN single point with electric field gradients (6 atoms, 4,704 k-points): 16 s on 16 vCPUs (Intel Xeon).", "r²SCAN single point with electric field gradients (6 atoms, 2,250 k-points): 24 s on 4 vCPUs (Intel Xeon).", "r²SCAN single point (6 atoms, 1,152 k-points): 30 s on 4 vCPUs (Intel Xeon).", "Together these used 7.9 vCPU-minutes."]}}